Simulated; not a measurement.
{"formula": "KMnScTe3", "space_group": "Cmcm", "property": "magnetic ordering temperature, exchange couplings and magnons", "method": {"name": "r²SCAN linear response, with a classical Monte Carlo", "program": "The DFT code and UppASD 6.0.2", "known_error": "On insulators it came within a fifth of the measured ordering temperature for 10 of 16 in our first test, but within a quarter for only 3 of 11 in a second, where it gave 0.5 to 5 times the measured one."}, "notes": ["The spins are turned slightly, with all the electrons free to relax, and the energy is mapped on E = −Σ J e·e over pairs of unit vectors, so a positive J favours parallel spins.", "The magnons are from linear spin-wave theory without anisotropy.", "The response is on a k-mesh of 36 points, with 252 empty bands and a smearing of 0.05 eV.", "The Curie–Weiss temperature is much rougher than an ordering temperature, and can have the wrong sign where couplings compete.", "A coupling's neighbours are the number of such pairs that an atom of its first site has, on average.", "With the same couplings, quantum spins S would have mean-field and Curie–Weiss temperatures (S + 1)/S times as large as these classical ones.", "For Cr, Mn, Fe and Ni, r²SCAN's couplings are about 1.1 to 1.7 times too strong (judging by Alaei et al., arXiv:2504.15764). Classical spins order too low, which partly hides that in the temperature.", "The values leave out spin–orbit coupling.", "The remaining notes are on the crystal's structure and ground state.", "Without a U, the gap in r²SCAN+rVV10 of a compound with moments on an open d shell can be several times too narrow.", "With spin–orbit coupling a gap in r²SCAN+rVV10 is usually too narrow, so it needn't be nearer the real one than the gap without.", "r²SCAN+rVV10 can choose the wrong magnetic order, or give one to a crystal that really has none."], "caution": "Some of these results are doubtful; see the notes after them.", "structure": {"cell": {"a": 4.251, "b": 15.453, "c": 11.229}, "sites": [["K", "4c", 0, 0.2484, 0.25], ["Mn", "4c", 0, 0.5368, 0.25], ["Sc", "4a", 0, 0, 0], ["Te", "4c", 0, 0.9297, 0.25], ["Te", "8f", 0, 0.3716, 0.5495]], "relaxed_in": "r²SCAN+rVV10", "starting_structure": "a calculated one from the Alexandria database"}, "values": {"neel_temperature_K": 137, "mean_field_temperature_K": 270, "curie_weiss_temperature_K": -336, "model_keeps_the_order": true, "magnon_bandwidth_meV": 33, "fastest_magnon_speed_km_per_s": 21, "slowest_magnon_speed_km_per_s": 0.39, "mean_spins_with_what_they_induce_μB": {"Mn": 4.85}, "chief_couplings": [{"pair": "Mn–Mn", "distance_Å": 4.25, "neighbours": 2, "spins": "opposed", "J_meV": -17.8}, {"pair": "Mn–Mn", "distance_Å": 5.73, "neighbours": 2, "spins": "parallel", "J_meV": -4.7}, {"pair": "Mn–Mn", "distance_Å": 7.13, "neighbours": 4, "spins": "opposed", "J_meV": -10.6}, {"pair": "Mn–Mn", "distance_Å": 8.91, "neighbours": 4, "spins": "half opposed", "J_meV": -0.28}]}, "ground_state": {"method": "r²SCAN+rVV10", "program": "dft", "energy_above_hull_meV_per_atom": 0, "magnetic_order": "antiferromagnetic"}, "notes_on_the_results": {"notes": ["In this calculation it is an insulator.", "All of one atom's couplings add up to: Mn +69.9 meV. In such a sum each counts as positive where it favours this order. The model fades them out between 7 and 14 Å, and each sum is of the faded ones, though the chief couplings are given whole. In the model, parallel spins lie 78 meV per spin above this order, with the structure held.", "In the model this order is stable against every small turn, so no spiral, canting or other order lies lower.", "In one direction its order has next to no stiffness, since its layers or chains are hardly coupled or since couplings cancel, and a lone layer or chain of such spins never quite orders. So the Monte Carlo's figure is only an estimate: the temperature at which the order spreads across the finite sample that was simulated, or across one of its layers. Whether and where the real crystal orders would depend on its anisotropy and on quantum fluctuations, which are left out.", "The remaining notes are on the crystal's structure and ground state.", "The ground state's band edges weren't searched for again with spin–orbit coupling, so its gap with that may be too wide."]}, "run_times": {"this_property": ["r²SCAN single point (24 atoms, 20 k-points, spin-polarised, light settings): 18 s on 16 vCPUs (Intel Xeon).", "r²SCAN single point with exchange couplings (24 atoms, 36 k-points, spin-polarised): 10 min on 16 vCPUs (Intel Xeon).", "UppASD, classical Heisenberg Monte Carlo temperature scan with the model's ground state and spin waves (4 spins and 132 couplings per cell, supercells of some thousands of spins): 36 s on 16 vCPUs (Intel Xeon).", "Together these used 3.0 vCPU-hours."]}}